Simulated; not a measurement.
{"formula": "CuRhO2", "space_group": "R-3m", "property": "Seebeck coefficient against doping and temperature", "of": {"carriers": "holes"}, "method": {"name": "Boltzmann equation at a constant relaxation time, on r²SCAN's bands with spin–orbit coupling", "program": "The DFT code and BoltzTraP2 26.3.1"}, "notes": ["BoltzTraP2 interpolated the bands from 386 k-points that symmetry leaves distinct, and misses further points near the edges by about 1 meV.", "Each mass is that of one parabolic band with as many holes and the same conductivity or Seebeck coefficient. Those are of the holes alone, and count the undoped crystal's own among them.", "The values without an axis are for grains of all orientations side by side.", "While one sign of carrier conducts, the coefficient depends on how the relaxation time changes with energy, and not on its length. The second set of values has scattering in proportion to the density of states, which in doped crystals missed measurements by more, nearly always falling short, and sometimes had the wrong sign.", "Doping only moves the Fermi level in the static crystal's bands, which is crude at 10²¹ per cm³. Phonon drag and polarons are left out, and whether the crystal can be so doped or so heated isn't calculated.", "The remaining notes are on the crystal's structure and ground state.", "r²SCAN puts Cu's and Ag's filled d levels too high, so such a compound's gap is typically 0.8 to 1.5 eV too narrow, and can close."], "caution": "Some of these results are doubtful; see the notes after them.", "structure": {"cell": {"a": 3.085, "c": 17.024}, "sites": [["Cu", "3a", 0, 0, 0], ["Rh", "3b", 0, 0, 0.5], ["O", "6c", 0, 0, 0.1072]], "relaxed_in": "r²SCAN", "starting_structure": "a measured one from the Crystallography Open Database"}, "values": {"net_doping_per_cm3": [1e+18, 1e+19, 1e+20, 1e+21], "seebeck_coefficient_microvolt_per_K": {"300 K": [741, 543, 344, 150], "600 K": [795, 606, 408, 212], "900 K": [-235, 519, 444, 248]}, "seebeck_coefficient_with_scattering_by_density_of_states_microvolt_per_K": {"300 K": [729, 531, 334, 141], "600 K": [744, 591, 393, 196], "900 K": [-520, 232, 418, 225]}, "seebeck_coefficient_by_axis_microvolt_per_K": {"a": {"300 K": [741, 543, 345, 150], "600 K": [798, 607, 408, 212], "900 K": [-128, 549, 443, 247]}, "c": {"300 K": [738, 540, 341, 147], "600 K": [772, 604, 406, 210], "900 K": [-518, 323, 451, 260]}}, "conductivity_over_relaxation_time_1e18_per_ohm_m_s": {"300 K": [0.012, 0.12, 1.2, 12], "600 K": [0.011, 0.11, 1.1, 11], "900 K": [0.071, 0.12, 1.1, 11]}, "conductivity_over_relaxation_time_by_axis_1e18_per_ohm_m_s": {"a": {"300 K": [0.016, 0.16, 1.6, 16], "600 K": [0.015, 0.15, 1.5, 15], "900 K": [0.077, 0.16, 1.4, 14]}, "c": {"300 K": [0.0041, 0.041, 0.41, 4.0], "600 K": [0.0039, 0.039, 0.38, 3.8], "900 K": [0.059, 0.048, 0.37, 3.6]}}, "undoped_seebeck_coefficient_microvolt_per_K": {"600 K": -548, "900 K": -390}, "undoped_seebeck_coefficient_with_scattering_by_density_of_states_microvolt_per_K": {"600 K": -816, "900 K": -558}, "undoped_seebeck_coefficient_by_axis_microvolt_per_K": {"a": {"600 K": -431, "900 K": -308}, "c": {"600 K": -812, "900 K": -578}}, "undoped_conductivity_over_relaxation_time_1e18_per_ohm_m_s": {"600 K": 0.002, "900 K": 0.083}, "undoped_conductivity_over_relaxation_time_by_axis_1e18_per_ohm_m_s": {"a": {"600 K": 0.002, "900 K": 0.086}, "c": {"600 K": 0.0018, "900 K": 0.076}}, "undoped_carriers_of_each_sign_per_cm3": {"600 K": 3.5e+16, "900 K": 1.5e+18}, "fermi_level_below_the_valence_band_top_eV": {"300 K": [-0.17, -0.11, -0.05, 0.03], "600 K": [-0.38, -0.26, -0.14, 0.0], "900 K": [-0.54, -0.42, -0.24, -0.05]}, "conductivity_mass_in_electron_masses": {"300 K": [2.4, 2.4, 2.4, 2.4], "600 K": [2.5, 2.5, 2.5, 2.5], "900 K": [2.6, 2.6, 2.6, 2.6]}, "seebeck_mass_in_electron_masses": {"300 K": [6.8, 6.8, 6.7, 6.1], "600 K": [5.6, 5.6, 5.6, 5.3], "900 K": [5.0, 5.0, 5.0, 4.8]}, "highest_power_factor_over_relaxation_time_1e10_W_per_m_K2_s": {"300 K": 26, "600 K": 51, "900 K": 66}, "doping_at_that_power_factor_per_cm3": {"300 K": 8e+20, "600 K": 1e+21, "900 K": 1e+21}, "seebeck_coefficient_at_that_power_factor_microvolt_per_K": {"300 K": 165, "600 K": 212, "900 K": 248}, "gap_of_these_bands_eV": 1.0}, "ground_state": {"method": "r²SCAN", "program": "dft", "energy_above_hull_meV_per_atom": 0, "magnetic_order": "none"}, "notes_on_the_results": {"notes": ["The undoped crystal's own electrons and holes change the coefficient by 10 μV/K or more up to 10¹⁹ per cm³ at 900 K, and the second set's often at heavier doping and lower temperature too. Those values, of which some even have their sign reversed, hang on the gap, and on giving electrons and holes the same relaxation time. r²SCAN usually makes a gap too narrow. HSE06 gives these bands a gap of 2.26 eV.", "The bands have a gap of 1.00 eV, against a gap of 0.99 eV without spin–orbit coupling.", "Within 0.3 eV of their top, the valence bands have maxima at a point near k = (0.27, 0.36, 1.01) (2 valleys). Here k is in the reciprocal axes of the conventional cell. Valleys with a barrier of under 15 meV between them count as one.", "The undoped values hang on the gap, and the coefficient above all on the assumption that electrons and holes have the same relaxation time. At 600 K they hold only for a perfect crystal, since a real one's defects can outnumber so few carriers. At 600 K the coefficient can be tens of μV/K off, since the sums count no state over 18 kT from the Fermi level. At 300 K the gap is too wide for the sums to give them.", "The highest power factor is sought among the dopings of 10¹⁷ to 10²¹ per cm³ that give the coefficient the carriers' own sign, and leave the Fermi level within 0.5 eV of the gap. At 600 and 900 K it is still rising at one of those limits."], "on_the_method": {"known_error": "In our only tests with gaps over 1 eV in r²SCAN, on three oxides and TiCoSb, whose gaps reach 2.2 eV, it fell short of all 14 measured coefficients, typically by a third."}}, "run_times": {"this_property": ["r²SCAN+SOC single point with band energies, 2 runs (4 atoms, 256 k-points): 8 s (bands at 93 k-points) and 17 s (bands at 98 k-points) on 4 vCPUs (AMD EPYC).", "r²SCAN+SOC single point with band energies (4 atoms, 256 k-points, bands at 235 k-points): 9 s on 16 vCPUs (AMD EPYC).", "BoltzTraP2, band interpolation and Boltzmann transport (4 atoms, 5 bands, 386 irreducible k-points): 10 s on 4 vCPUs (AMD EPYC).", "BoltzTraP2, band interpolation and search for valleys (4 atoms, 5 bands, 386 irreducible k-points): 7 s on 4 vCPUs (AMD EPYC).", "Together these used 5.2 vCPU-minutes."]}}